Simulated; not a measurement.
{"formula": "FeSi2", "space_group": "Fm-3m", "property": "plasma frequency and Fermi velocity", "method": {"name": "r²SCAN", "program": "The DFT code and BoltzTraP2 26.3.1", "known_error": "In our tests on 28 metals, its plasma frequencies missed the measured ones by 13% in the median and were mostly too high, most of all in the magnets Fe and FeSn, at 1.7 and 2.6 times the measured."}, "notes": ["BoltzTraP2 interpolated the bands from 663 irreducible k-points. The sums over the Fermi surface are at 300 K, without spin–orbit coupling, averaged over magnetic domains. The plasma frequency is Drude's, unscreened. All electrons are taken to have one mean free path λ, which isn't calculated. Correlations that make electrons heavier are left out.", "These are the figures of the magnetic order that is given, and can change much with that order.", "The remaining notes are on the crystal's structure and ground state.", "r²SCAN puts the magnetic metals Cr, Fe and Co too low in energy beside many of their compounds, so one that has been made can seem unstable, most of all where that element is among its competing phases.", "r²SCAN can give a metal moments that are too large, or that the real one lacks, and can choose the wrong order."], "caution": "The crystal's structure or ground state is in some doubt; see the notes after the results.", "structure": {"cell": {"a": 5.37}, "sites": [["Fe", "4a", 0, 0, 0], ["Si", "8c", 0.25, 0.25, 0.25]], "relaxed_in": "r²SCAN", "starting_structure": "a calculated one from the Materials Cloud three-dimensional crystals database, as copied in the data set Massive Atomic Diversity"}, "values": {"plasma_frequency_eV": 5.47, "rms_fermi_velocity_1e5_m_per_s": 4.46, "resistivity_times_mean_free_path_1e-16_ohm_m2": 8.44}, "ground_state": {"method": "r²SCAN", "program": "dft", "energy_above_hull_meV_per_atom": 205, "magnetic_order": "antiferromagnetic"}, "notes_on_the_results": {"notes": ["The remaining notes are on the crystal's structure and ground state.", "The crystal lies 205 meV per atom above another structure of this formula, a measured one (COD 2106045) in space group Cmce.", "In its magnetic order, a distortion strains the crystal by up to 0.2%, which is averaged out in the structure that is given."]}, "run_times": {"this_property": ["r²SCAN single point with band energies, 5 runs (6 atoms, 2,916 k-points, spin-polarised): from 11 s (bands at 320 k-points) to 20 s (bands at 98 k-points) on 16 vCPUs, summing to 72 s.", "BoltzTraP2, band interpolation and Boltzmann transport, 3 runs (6 atoms, 10 bands): from 11 s (98 irreducible k-points) to 17 s (663 irreducible k-points) on 4 vCPUs (AMD EPYC), summing to 43 s.", "Together these used 22 vCPU-minutes."]}}